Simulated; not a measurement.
{"formula": "ZnInSbF6", "space_group": "P3", "property": "relaxed structure and formation energy", "method": {"name": "r²SCAN+rVV10", "program": "dft", "known_error": "On layered crystals in our tests, it missed measured formation enthalpies by 0.08 eV per atom and volumes by 1.9% on average; but in 131 F-rich crystals, r²SCAN+rVV10, mostly without a U, made every volume smaller than the measured one, by 6% on average. Its competing phases and elements may have used any of our builds. Put on one zero, their energies agreed within 0.13 meV per atom in nine of ten, but about one magnetic run in fifty ended in another state."}, "notes": ["A learned potential took the relaxation's first steps, and DFT finished it. No distortion of lower symmetry was looked for, except any that an order of spins or orbitals brings, so the crystal may be unstable against one.", "The values with spin–orbit coupling rest on a further run, with no atom moved. All the others leave it out.", "The hull is built from a list of measured and predicted phases of these elements, in the same method. Most of those were relaxed by a learned potential and then loosely by DFT, which in a few left the potential's cell as it was.", "A label such as F1 counts that element's sites, in the structure's order.", "The formation energy is relative to hcp Zn, fcc In, rhombohedral Sb and F₂ molecules.", "Our list of phases has no other structure of this formula, so none was compared.", "The gap of a halide in r²SCAN+rVV10 is typically 25 to 35% too narrow, by our tests.", "With spin–orbit coupling a gap in r²SCAN+rVV10 is usually too narrow, so it needn't be nearer the real one than the gap without."], "structure": {"cell": {"a": 5.741, "c": 5.088}, "sites": [["Zn", "1a", 0, 0, 0], ["In", "1b", "1/3", "2/3", 0.5223], ["Sb", "1c", "2/3", "1/3", 0.0542], ["F", "3d", 0.0691, 0.3302, 0.19], ["F", "3d", 0.3623, 0.2348, 0.794]], "relaxed_in": "r²SCAN+rVV10", "before_relaxation": {"source": "a calculated one from the Alexandria database", "space_group": "P3", "cell": {"a": 5.839, "c": 5.545}, "sites": [["Zn", "1a", 0, 0, 0], ["In", "1b", "1/3", "2/3", 0.4953], ["Sb", "1c", "2/3", "1/3", 0.0368], ["F", "3d", 0.0417, 0.3195, 0.184], ["F", "3d", 0.3557, 0.249, 0.8013]]}}, "values": {"formation_energy_eV_per_atom": -2.309, "energy_above_hull_meV_per_atom": 199, "cohesive_energy_eV_per_atom": 3.69, "band_gap_eV": 2.89, "gap_is_direct": false, "least_direct_gap_eV": 3.04, "density_g_per_cm3": 4.76, "volume_Å3_per_atom": 16.13, "magnetic_order": "none", "formation_energy_with_spin_orbit_eV_per_atom": -2.301, "band_gap_with_spin_orbit_eV": 2.78, "least_direct_gap_with_spin_orbit_eV": 2.93, "dimensions_of_bonding": 2, "is_polar": true, "nearest_neighbours_Å": {"Zn–F": 1.98, "Sb–F": 2.03, "In–F": 2.44}, "neighbours": {"Zn": "6 F (3 at 1.98 and 3 at 2.11 Å) [ZnF₆ octahedron, angles 77 to 98°]", "In": "6 F (3 at 2.44 and 3 at 2.91 Å) [3 more F at 3.47 Å]", "Sb": "6 F (3 at 2.03 and 3 at 2.42 Å)", "F1": "1 Zn at 1.98 Å, 1 Sb at 2.42 Å and 1 In at 2.44 Å", "F2": "1 Sb at 2.03 Å, 1 Zn at 2.11 Å (Sb–F–Zn 107°) and 1 In at 2.91 Å"}, "shortest_distances_of_other_pairs_Å": {"Zn–Sb": 3.33}, "lowest_mixture_of_other_formulas": [{"formula": "InF3", "space_group": "Pnma", "share_of_atoms": 0.444, "formation_energy_eV_per_atom": -2.841, "structure_is_by_analogy": true}, {"formula": "ZnF2", "space_group": "P4_2/mnm", "share_of_atoms": 0.333, "formation_energy_eV_per_atom": -2.619, "structure_is_from": "the Materials Project"}, {"formula": "SbF3", "space_group": "Ama2", "share_of_atoms": 0.148, "formation_energy_eV_per_atom": -2.51, "structure_is_from": "the Materials Project"}, {"formula": "Sb", "share_of_atoms": 0.074}], "energy_above_that_mixture_meV_per_atom": 199}, "notes_on_the_results": {"notes": ["Through its 6 F, Zn shares edges with 3 Sb, and corners with 6 In. Through its 6 F, In shares corners with 6 Zn and 6 Sb. Through its 6 F, Sb shares edges with 3 Zn, and corners with 6 In.", "The strongest bonds, judged by their lengths, form layers, and the shortest contact between those is In–F at 2.91 Å.", "The InF₃ in the mixture lies 9 meV per atom below a measured form, which is in space group R-3c (COD 1535574).", "No moments survive from a start with parallel spins.", "The band gap is indirect, from a point near k = (0.67, −0.33, 0.29) to K. The least direct gap lies at a point near k = (0.67, −0.33, 0.04). Here k is in the reciprocal axes of the conventional cell."]}, "run_times": {"relaxation_and_ground_state": ["The learned potential PET-MAD, first guess at the structure, which DFT may not use (9 atoms): 11 s on 4 vCPUs (AMD EPYC).", "r²SCAN+rVV10 single point, 2 runs (9 atoms): 7 s (4×4×4 k-mesh) and 12 s (80 k-points, spin-polarised) on 4 vCPUs (AMD EPYC).", "r²SCAN+rVV10 relaxation, 2 runs (9 atoms, 80 k-points): 8 s (2 steps) and 24 s (11 steps) on 4 vCPUs (AMD EPYC).", "r²SCAN+rVV10 relaxation (9 atoms, 324 k-points, 2 steps): 10 s on 16 vCPUs (AMD EPYC).", "r²SCAN+rVV10 single point with band energies, 3 runs (9 atoms, 80 k-points): from 9 s (bands at 42 k-points) to 15 s (bands at 83 k-points) on 4 vCPUs (AMD EPYC), summing to 37 s.", "r²SCAN+rVV10+SOC single point with band energies, 2 runs (9 atoms, 4×4×4 k-mesh): 7 s (with a search for the band edges over many further k-points) and 8 s (bands at 13 k-points) on 16 vCPUs (AMD EPYC).", "Together these used 13 vCPU-minutes."]}}